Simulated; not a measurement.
{"formula": "Ag4Sn", "space_group": "I4/m", "property": "plasma frequency and Fermi velocity", "method": {"name": "r²SCAN", "program": "The DFT code and BoltzTraP2 26.3.1", "known_error": "In our tests on 28 metals, its plasma frequencies missed the measured ones by 13% in the median and were mostly too high, most of all in the magnets Fe and FeSn, at 1.7 and 2.6 times the measured."}, "notes": ["BoltzTraP2 interpolated the bands from 791 irreducible k-points. The sums over the Fermi surface are at 300 K, without spin–orbit coupling. The plasma frequency is Drude's, unscreened. All electrons are taken to have one mean free path λ, which isn't calculated. Correlations that make electrons heavier are left out.", "The remaining notes are on the crystal's structure and ground state.", "r²SCAN puts grey tin, the reference for Sn, about 0.1 eV per atom too far below white tin, the metal (against the real difference in Mehl et al., arXiv:2010.07168). So a metal's formation energy can be about 0.1 eV too high for each Sn atom, as our fit to measured intermetallics also finds, with a wide scatter. That changes its energy above the hull only where elemental Sn is a competing phase."], "values": {"plasma_frequency_eV": 6.39, "rms_fermi_velocity_1e5_m_per_s": 10.3, "resistivity_times_mean_free_path_1e-16_ohm_m2": 13.7, "lowest_plasma_frequency_eV": 6.38, "highest_plasma_frequency_eV": 6.39, "resistivity_times_mean_free_path_along_best_axis_1e-16_ohm_m2": 13.3, "resistivity_times_mean_free_path_along_worst_axis_1e-16_ohm_m2": 13.9}, "structure": {"cell": {"a": 6.59, "c": 4.253}, "sites": [["Ag", "8h", 0.1955, 0.3981, 0], ["Sn", "2a", 0, 0, 0]], "relaxed_in": "r²SCAN", "starting_structure": "a calculated one, made by putting other elements into a structure from the Materials Project or the Crystallography Open Database and relaxing it with the learned potential PET-OMat"}, "ground_state": {"method": "r²SCAN", "program": "dft", "energy_above_hull_meV_per_atom": 26, "magnetic_order": "none"}, "notes_on_the_results": {"notes": ["The plasma frequency is 6.39 eV in the ab plane and 6.38 along c, with a root mean square of 6.39.", "The resistivity times λ is 13.9 × 10⁻¹⁶ Ω m² in the ab plane and 13.3 along c, with a harmonic mean of 13.7."]}, "run_times": {"this_property": ["r²SCAN single point with band energies, 4 runs (5 atoms, 500 k-points): from 8 s (bands at 112 k-points) to 13 s (bands at 320 k-points) on 4 vCPUs (AMD EPYC), summing to 44 s.", "r²SCAN single point with band energies (5 atoms, 500 k-points, bands at 791 k-points): 10 s on 16 vCPUs (AMD EPYC).", "BoltzTraP2, band interpolation and Boltzmann transport, 3 runs (5 atoms, 3 bands): from 8 s (112 irreducible k-points) to 9 s (791 irreducible k-points) on 4 vCPUs (AMD EPYC), summing to 25 s.", "Together these used 7.3 vCPU-minutes."]}}